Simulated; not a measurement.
{"formula": "V2Ru", "space_group": "C2/m", "property": "orbital make-up of the electronic states", "method": {"name": "r²SCAN, with Löwdin's projections of the states", "program": "our DFT code", "known_error": "In our tests on 61 crystals, our DFT code and VASP agreed within 0.05 eV on a centre and 1 point on a share nine times in ten, but another choice of orbitals often changes a share by 10 to 60% of itself, and typically moves a centre by 0.1 eV, or by 0.3 for an early metal's d and 0.7 for a metal's p."}, "notes": ["Our DFT code projects the states on free atoms' orbitals, made orthogonal by Löwdin's method, and our own script averages over energy, so counts and shares are approximate.", "A shell's centre is the mean energy of the middle 80% of its filled states, over all its element's atoms, and its marks are the means around their 10% and 90% points. Its count includes its share of the bonds, so a formally empty shell has one too.", "Energies are from the Fermi level, and states are counted down to −12 eV, or −17 for V 3d. A shell may have gaps between its marks, so its centre is a mean and needn't be a level. Weight in a distant band can pull a mark far out, and the centre too.", "Densities of states are of both spins, and are converged to about 5%, except beside narrow peaks and in dips. Those at the Fermi level are averaged over about 0.1 eV, so beside a steep edge they take in its tail.", "The rest of the states lies in shells that aren't named, such as most elements' outer s, or in no orbital, as between the atoms. Most metals' empty p shells aren't projected on, so their neighbours' counts and shares take in part of that weight."], "caution": "The crystal's structure or ground state is in some doubt; see the notes after the results.", "structure": {"cell": {"a": 8.985, "b": 4.183, "c": 5.121, "beta": 124.49}, "sites": [["V", "4i", 0.002, 0, 0.251], ["V", "4i", 0.3384, 0, 0.252], ["Ru", "4i", 0.3255, 0, 0.7454]], "relaxed_in": "r²SCAN", "starting_structure": "a calculated one from the Alexandria database"}, "values": {"filled_shells": {"V 3d": {"electrons_per_atom": 3.9, "centre_eV": -2.12, "lower_mark_eV": -4.4, "upper_mark_eV": -0.5}, "Ru 4d": {"electrons_per_atom": 7.3, "centre_eV": -3.49, "lower_mark_eV": -4.9, "upper_mark_eV": -1.7}}, "states_at_the_fermi_level_per_eV_per_atom": 0.69, "mean_states_per_eV_per_atom_in_ranges_from_the_fermi_level": {"−1.5 to 0 eV": 0.93, "−0.3 to 0 eV": 0.68, "0 to 0.3 eV": 0.76, "0 to 1.5 eV": 1.35}, "shares_at_the_fermi_level_percent": {"V 3d": 69, "Ru 4d": 21, "the rest": 10}, "states_at_the_fermi_level_per_eV_per_atom_of_its_element": {"V 3d": 0.72, "Ru 4d": 0.44}}, "ground_state": {"method": "r²SCAN", "program": "our DFT code", "energy_above_hull_meV_per_atom": 47, "magnetic_order": "none"}, "notes_on_the_results": {"notes": ["Within 1.5 eV of the Fermi level the density of states, per eV and atom and averaged over about 0.1 eV, is highest (2.05) at +1.25 eV. Within 1.5 eV of the Fermi level it is lowest (0.63) at −0.50 eV.", "The remaining notes are on the crystal's structure and ground state.", "The crystal lies 47 meV per atom above another structure of this formula, one from OQMD in space group I4/mmm."]}, "run_times": {"this_property": ["Our DFT code, r²SCAN single point with density of states (6 atoms, 11×11×11 k-mesh, 20×20×20 k-mesh for the density of states): 69 s on 16 vCPUs (Intel Xeon)."]}}